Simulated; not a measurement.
{"fragment": "SiO", "formula": "SiO", "face": "IrAl(110)", "about": "Part of a survey of atoms and small clusters of C, B, Si and P, some with N or O, which a precursor or co-reactant might leave in the thermal atomic layer deposition of IrAl on itself. The slab was cut from the crystal at rev-vdW-DF2's lattice (a = 3.006 Å), and is 6.5 Å thick, with its lowest 50% of atoms held and Al and Ir outermost. In rev-vdW-DF2 it had the lowest surface energy, by only 1 to 3%, of 8 endings of 5 low-index faces that aren't polar, each in its smallest cell, at chemical potentials midway between those of the film's equilibria with its two neighbouring solids. In rev-vdW-DF2's tests of this slab with Cl, CO and an adatom, a finer k-mesh than the energies' moved an energy of adsorption by up to 0.04 eV (2.2%), a wider cell (where the site was the same) by 0.02 eV (1.0%), and more held layers by 0.08 eV (4.1%), where the percentages are of those energies' mean size.", "method": "Plane-wave PAW DFT. rev-vdW-DF2 made the structures and vibrations, from starts that learned potentials proposed, and r²SCAN+rVV10, optB88-vdW and RPBE are single points on those structures. optB88-vdW is close kin to rev-vdW-DF2, so their agreement shows little, and RPBE has no dispersion, so it binds large fragments too weakly. A star marks what is adsorbed. Each fragment is alone in its cell on a clean face, where a film that grows is crowded and rough. Energies are electronic, with no zero-point energy unless they say so. The slab is Al32Ir32, with its lowest 32 atoms held, in a cell of 1.02 nm² by 22.5 Å, with a dipole correction. Its k-mesh is 2×2 shifted for structures and 3×3 for energies, which are extrapolated from a Gaussian smearing of 0.2 eV. Each energy had a search for lower electronic states. rev-vdW-DF2's also tested for a magnet, and the other methods have spin only where it found one. Free molecules and solids were relaxed in rev-vdW-DF2 too, in cells and meshes of their own, and each method has one cutoff for them and the slab. Atoms count as bonded within 1.22 times the sum of their covalent radii plus 0.1 Å, and hollows of different stacking aren't told apart. Wavenumbers are with the slab held still, so by the reduced mass the stretch of a bond to one of its atoms is too low, by up to about half where that atom is much the lighter.", "search": "The learned potential PET-MAD relaxed 40 starts, which were made by docking it at random sites. It then tried 16 changes to the lowest. Another learned potential relaxed 48 more starts. DFT relaxed 2 of the proposed structures.", "known_errors": ["Against 9 binding energies of H, O and small molecules on Ru, Rh and Ir, derived from measurements, the mean absolute error was 0.33 eV (29% of the mean size) in rev-vdW-DF2, 0.49 (43%) in r²SCAN+rVV10, 0.33 (29%) in optB88-vdW and 0.29 (25%) in RPBE. In rev-vdW-DF2, all of them were too strong. RPBE's error is mostly that of NH₃ and two alkanes, which it binds too weakly or not at all. In rev-vdW-DF2, 7 differences between them of over 0.2 eV (0.61 on average) were 25% off, and 100% had the right sign. So rev-vdW-DF2 missed our pass mark (0.2 eV and 25%, with differences under 50% off and 85% right in sign). Trends between faces are barely tested. No measured case had a halogen, a precursor or a large ligand, or was on Mo or a compound.", "No measured case had B, Si, P, a bare cluster or a C–C scission, and the error in an energy of formation grows with each atom.", "A random 75 early fragments were searched again, about three times as hard and from another seed. In rev-vdW-DF2 that found a state over 0.1 eV lower (3% of a mean formation energy) in 6 of them, by at most 0.8 eV. The larger ones among them had had about 50 to 65 starts on PET-MAD, where later ones have 112."], "adsorption_energy_eV": {"reaction": "SiO(g) → SiO*", "rev-vdW-DF2": -2.78, "r²SCAN+rVV10": -3.27, "optB88-vdW": -2.66, "RPBE": -2.46, "range": "0.81 eV, 29% of their mean size (0.61 eV without RPBE)", "signs": "agree"}, "formation_energy_eV": {"reaction": "H2O(g) + SiH4(g) → SiO* + 3 H2(g)", "rev-vdW-DF2": -1.47, "r²SCAN+rVV10": -1.52, "optB88-vdW": -1.43, "RPBE": -1.1, "range": "0.42 eV, 30% of their mean size (0.09 eV without RPBE)", "signs": "agree"}, "desorption": {"about": "Whole, by detailed balance with an ideal gas, assuming that every collision sticks with no barrier, on 15 sites a nm². It may react sooner. The adsorbate's atoms vibrate harmonically on a rigid slab, with imaginary modes and those under 50 cm⁻¹ raised to that, which understates the entropy of what is loosely bound.", "°C": [200, 300, 400], "rev-vdW-DF2_zero_point_change_on_adsorbing_eV": 0.05, "free_energy_of_adsorption_at_10_Pa_eV": {"rev-vdW-DF2": [-1.59, -1.36, -1.12], "r²SCAN+rVV10": [-2.09, -1.85, -1.62], "optB88-vdW": [-1.48, -1.24, -1.01], "RPBE": [-1.28, -1.04, -0.81]}, "log10_rate_constant_per_s": {"rev-vdW-DF2": [-12.9, -7.9, -4.4], "r²SCAN+rVV10": [-18.2, -12.3, -8.1], "optB88-vdW": [-11.7, -6.9, -3.6], "RPBE": [-9.5, -5.1, -2.1], "range": [8.7, 7.2, 6.0], "range_without_RPBE": [6.5, 5.4, 4.5]}}, "in_rev-vdW-DF2": {"bonded": "Si to 2 Al and 2 Ir", "bonds_to_the_slab_Å": {"Si2–Ir(s)": [2.36, 2.36], "Si2–Al(s)": [2.85, 2.85]}, "own_bonds_Å": {"O1–Si2": 1.53}, "bader_charge_e": 0.41, "bader_charges_e": {"O1": -1.36, "Si2": 1.78}, "work_function_eV": {"clean": 5.22, "with_it": 6.24}, "d_band_centre_of_the_bonded_atoms_when_clean_eV": -1.69, "largest_move_of_a_slab_atom_Å": 0.13, "wavenumbers_cm-1": "60 123 202 210 283 1163", "structure_Å": "O1 0.00 0.00 3.23; Si2 -0.01 0.00 1.69; Al(s) -1.83 1.29 -0.09; Al(s) 1.81 -1.28 -0.09; Ir(s) -0.86 -1.20 -0.15; Ir(s) 0.84 1.21 -0.15"}, "run_times": ["a search for a fragment's poses with the learned potential PET-MAD (66 atoms): 176 s on 16 vCPUs (Intel Xeon).", "relaxations with a learned potential, and not DFT (66 atoms): 7 s on one shared H100.", "rev-vdW-DF2 relaxation of a slab, 3 runs (64 to 66 atoms): 18 to 83 s each on 16 vCPUs (AMD EPYC, Intel Xeon).", "rev-vdW-DF2 single point on a slab, with a search for lower electronic states, 3 runs (64 to 66 atoms): 18 to 560 s each on 16 vCPUs (AMD EPYC, Intel Xeon).", "r²SCAN+rVV10 single point on a slab, with a search for lower electronic states, 2 runs (64 to 66 atoms): 67 to 290 s each on 16 vCPUs (AMD EPYC, Intel Xeon).", "optB88-vdW single point on a slab, with a search for lower electronic states, 2 runs (64 to 66 atoms): 24 to 42 s each on 16 vCPUs (AMD EPYC).", "RPBE single point on a slab, with a search for lower electronic states, 2 runs (64 to 66 atoms): 18 to 54 s each on 16 vCPUs (AMD EPYC, Intel Xeon).", "rev-vdW-DF2 force constants of an adsorbate by finite differences in the DFT code (66 atoms): 104 s on 16 vCPUs (AMD EPYC)."]}